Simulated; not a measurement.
{"material": "amorphous SiO₂/largely crystalline HfO₂ with an oxide layer of 75% Ge and 25% Po", "family": "dipole layers between amorphous silica and largely crystalline hafnia", "design": {"dopant": "Po", "codopant": "Ge", "share": 75}, "added_cations_1e14_per_cm2": {"Ge": 5.44, "Po": 1.81}, "method": "Learned potentials made this structure. NEP89 quenched the two films, and PET-MAD relaxed them, and then, with every mass set to 25 u, melted the middle of the stack at 5000 K, held it at 3200 K for 4.5 ps, cooled it to 1400 K in 9 ps and then to 100 K, and relaxed it. r²SCAN at 500 eV (PAW, Γ point, dipole correction) then relaxed it for up to 12 steps, towards 0.12 eV/Å. Atoms tagged 0 stayed where the potentials put them, and those tagged 2 moved as one body. The undoped stacks' and crystalline oxides' values were calculated beforehand in the DFT code, with the same PAW files. A threshold shift is the vacuum step of a blank, which is the same stack with a layer of HfO₂, less this stack's.", "check_against_measurements": "This method missed its check: for six elements, differences between mean shifts were 0.32 V off, where 0.25 was allowed and predicting no change gives 0.44. That supports a large change's direction, and not its size. The other quantities are unchecked. No measured shift was compared for Ge. No measured shift was compared for Po.", "limits": "There is no silicon channel, gate metal or fixed charge, and the layer was put at the interface by hand. The potentials have no explicit long-range electrostatics. PET-MAD's energies favour large dipoles more than r²SCAN's do, so it probably exaggerates differences between layers. The slab's free faces can set its gap. The melt's height is fixed by an assumed volume for each oxide, which the added thickness mostly repeats.", "note": "This is one small glass. Its step scatters from glass to glass by 0.6 to 1.2 V, depending on the layer, so only the mean of many is a prediction. A state's shares are as the DFT code divides it among the atoms, and another division would give other shares.", "zero_of_the_shifts": "The blank only adds HfO₂ to HfO₂, which should shift nothing, yet its vacuum step lies 0.26 ± 0.05 V from that of the stack with no layer, for an unknown cause. So the zero of these shifts is unsure by about that much, and those from the blank were mostly more negative than the measured ones.", "threshold_shift_of_all_cells_V": {"mean": -0.609, "standard_error": 0.074, "cells": 126, "mean_from_the_stack_with_no_layer": -0.348}, "r2SCAN": {"vacuum_step_hafnia_less_silica_eV": -2.518, "slab_gap_eV": 2.833, "highest_filled_state_shares": {"Si": 0.03, "O": 0.97, "Hf": 0.0, "Po": 0.0, "Ge": 0.0}, "lowest_empty_state_shares": {"Si": 0.0, "O": 0.48, "Hf": 0.02, "Po": 0.48, "Ge": 0.02}, "threshold_shift_V": 0.116, "largest_force_left_eV_per_angstrom": 0.072, "dopants": {"Ge": {"effective_coordination_number": 3.96, "oxygen_bond_angstrom": 1.749, "share_of_its_oxygens_on_Si": 0.1, "share_of_its_oxygens_on_Hf": 0.7}, "Po": {"effective_coordination_number": 2.85, "oxygen_bond_angstrom": 2.017, "share_of_its_oxygens_on_Si": 0.33, "share_of_its_oxygens_on_Hf": 0.17}}, "Si_O_Si_bridges": 44, "oxygens_on_one_Si": 8, "O_O_bonds": 0}, "structure_from_the_learned_potentials": {"cell_angstrom": [10.5, 10.5, 29.0], "elements": "Si O O O O O Si Si Si O O Si O O O O Si O Si O O Si Si O O O Si O O Si O O Si Si O Si O Si O O Si Si Si O O O O O Si O O O O O O O O O Si O O O Si O Si O Si O O O Si O Hf Hf Hf O O O O O O O O O O O O Hf Hf Hf O O Hf Hf Hf O Hf Hf O Hf Hf O O O O O Hf O O O Hf Hf O Hf O O O Hf O Hf O O O O O O O O Hf O O O O O O Hf Hf Hf O Hf O O O O O O Po O Ge O Ge O Po Ge O O O Ge Ge O O O O O Ge O O O", "tags": "111000101110100101011000000101000111100011001001010100101011011010010101222211222112211111121122212121211122111121112212211112222212212122211122111111111111111111111111", "positions_angstrom": [[9.036, 5.603, 11.006], [8.952, 4.876, 9.572], [5.424, 0.809, 10.209], [1.648, 9.165, 5.438], [3.771, 7.743, 5.061], [7.476, 1.032, 5.702], [2.162, 3.153, 12.856], [8.667, 5.42, 8.115], [6.29, 4.795, 11.941], [0.658, 0.294, 12.59], [5.796, 3.598, 10.935], [5.131, 8.196, 5.848], [2.516, 2.195, 15.723], [7.151, 5.95, 7.995], [3.136, 3.356, 7.004], [7.938, 4.813, 11.91], [9.757, 3.975, 6.092], [8.582, 7.124, 10.602], [4.71, 3.02, 6.976], [9.07, 6.667, 13.397], [1.702, 4.482, 9.1], [0.182, 9.459, 6.054], [2.316, 7.725, 5.757], [6.136, 0.165, 7.724], [9.752, 8.157, 5.717], [8.655, 4.036, 7.281], [6.038, 0.501, 6.164], [2.446, 6.249, 11.057], [9.465, 2.635, 5.287], [1.585, 4.948, 10.662], [4.958, 1.707, 6.038], [1.26, 6.576, 5.338], [10.224, 6.617, 5.902], [2.916, 7.785, 11.059], [2.345, 3.702, 11.371], [5.89, 2.39, 9.885], [1.061, 2.228, 18.223], [5.891, 5.716, 7.006], [1.317, 1.88, 8.305], [0.708, 3.971, 6.809], [6.695, 0.308, 9.237], [5.635, 7.602, 12.343], [0.189, 0.71, 8.464], [9.818, 6.382, 7.474], [7.622, 9.535, 9.632], [0.458, 9.828, 7.63], [9.933, 0.17, 5.339], [5.613, 4.694, 13.395], [9.016, 1.282, 6.055], [9.734, 1.474, 14.688], [6.062, 6.858, 5.832], [0.174, 0.292, 10.012], [9.345, 1.273, 7.676], [4.539, 5.926, 7.897], [3.642, 7.937, 9.633], [2.402, 7.455, 7.367], [7.396, 1.815, 9.461], [9.585, 5.311, 5.164], [0.406, 9.83, 11.326], [5.812, 6.271, 11.402], [4.741, 8.423, 7.418], [3.014, 1.778, 13.051], [2.388, 3.896, 15.579], [5.104, 2.772, 8.52], [8.078, 8.625, 10.919], [5.697, 9.625, 5.341], [1.774, 3.389, 7.874], [0.117, 5.302, 11.301], [5.662, 4.224, 6.406], [9.059, 2.872, 17.307], [3.788, 7.325, 8.174], [6.772, 8.672, 11.873], [4.374, 4.454, 23.5], [7.874, 9.707, 23.518], [6.124, 1.79, 22.403], [7.874, 0.675, 22.125], [9.894, 7.257, 20.273], [4.135, 10.317, 15.003], [6.126, 8.413, 23.887], [4.375, 3.202, 21.915], [7.878, 8.456, 21.932], [4.48, 5.15, 18.958], [0.309, 8.313, 18.033], [6.122, 5.602, 23.932], [6.121, 0.356, 23.939], [10.123, 8.432, 15.322], [6.713, 9.268, 16.817], [0.19, 2.033, 16.336], [4.73, 8.911, 16.288], [4.846, 5.753, 15.013], [1.32, 0.122, 16.725], [4.374, 0.674, 22.118], [0.551, 8.987, 19.974], [0.725, 3.328, 19.84], [4.374, 9.709, 23.515], [0.874, 0.676, 22.118], [0.874, 4.456, 23.505], [9.944, 6.318, 18.444], [4.376, 8.454, 21.931], [4.297, 8.842, 19.663], [7.873, 4.454, 23.503], [7.075, 1.058, 15.529], [2.624, 0.359, 23.936], [2.639, 1.952, 20.263], [9.358, 9.879, 19.916], [7.401, 3.938, 15.236], [2.626, 7.044, 22.412], [9.621, 3.162, 23.878], [9.66, 2.072, 20.306], [7.421, 2.146, 13.02], [6.172, 6.281, 18.391], [2.657, 0.917, 18.341], [9.627, 8.415, 23.888], [7.674, 8.764, 19.906], [9.697, 4.556, 19.379], [4.107, 2.204, 18.158], [7.875, 5.93, 22.12], [9.623, 1.793, 22.407], [6.125, 7.208, 20.281], [9.626, 7.046, 22.413], [2.626, 5.603, 23.933], [2.654, 4.239, 13.987], [1.401, 5.868, 18.168], [2.452, 4.448, 20.143], [7.355, 1.177, 18.455], [2.625, 3.163, 23.87], [0.87, 3.202, 21.921], [9.625, 0.358, 23.939], [2.624, 1.792, 22.401], [7.874, 3.203, 21.918], [7.99, 7.309, 18.471], [9.624, 5.603, 23.933], [0.876, 5.927, 22.119], [3.549, 4.739, 16.267], [0.874, 8.453, 21.931], [7.945, 2.754, 19.463], [0.874, 9.709, 23.514], [6.125, 7.045, 22.411], [6.123, 3.161, 23.872], [4.274, 3.228, 19.79], [7.158, 4.366, 18.268], [6.111, 2.52, 20.284], [4.376, 5.928, 22.114], [2.624, 8.415, 23.885], [5.967, 7.334, 13.916], [3.971, 9.946, 17.833], [9.604, 1.744, 12.719], [4.074, 8.091, 12.167], [2.822, 5.856, 19.152], [0.833, 3.918, 16.005], [0.058, 9.405, 16.663], [2.778, 7.29, 20.179], [8.295, 7.317, 14.987], [3.727, 1.422, 14.611], [9.32, 0.131, 16.999], [3.844, 7.398, 15.438], [4.674, 7.619, 18.097], [8.142, 4.254, 16.747], [6.725, 2.449, 14.548], [9.104, 5.731, 16.592], [6.24, 6.122, 16.376], [0.566, 3.092, 13.129], [1.606, 8.757, 11.171], [2.376, 9.883, 19.742], [7.541, 0.303, 16.983], [5.013, 2.576, 14.822], [9.387, 9.288, 11.606], [6.018, 9.784, 19.889]]}, "structure_after_r2SCAN": {"cell_angstrom": [10.5, 10.5, 29.0], "elements": "Si O O O O O Si Si Si O O Si O O O O Si O Si O O Si Si O O O Si O O Si O O Si Si O Si O Si O O Si Si Si O O O O O Si O O O O O O O O O Si O O O Si O Si O Si O O O Si O Hf Hf Hf O O O O O O O O O O O O Hf Hf Hf O O Hf Hf Hf O Hf Hf O Hf Hf O O O O O Hf O O O Hf Hf O Hf O O O Hf O Hf O O O O O O O O Hf O O O O O O Hf Hf Hf O Hf O O O O O O Po O Ge O Ge O Po Ge O O O Ge Ge O O O O O Ge O O O", "tags": "111000101110100101011000000101000111100011001001010100101011011010010101222211222112211111121122212121211122111121112212211112222212212122211122111111111111111111111111", "positions_angstrom": [[8.953, 5.461, 11.05], [8.946, 4.856, 9.564], [5.25, 0.726, 10.157], [1.648, 9.165, 5.438], [3.771, 7.743, 5.061], [7.476, 1.032, 5.702], [2.029, 3.008, 12.986], [8.667, 5.42, 8.115], [6.209, 4.606, 12.029], [0.55, 0.16, 12.602], [5.66, 3.441, 11.016], [5.131, 8.196, 5.848], [2.351, 1.895, 15.849], [7.151, 5.95, 7.995], [3.136, 3.356, 7.004], [7.853, 4.599, 11.889], [9.757, 3.975, 6.092], [8.459, 6.99, 10.744], [4.71, 3.02, 6.976], [8.879, 6.348, 13.545], [1.692, 4.395, 9.18], [0.182, 9.459, 6.054], [2.316, 7.725, 5.757], [6.136, 0.165, 7.724], [9.752, 8.157, 5.717], [8.655, 4.036, 7.281], [6.038, 0.501, 6.164], [2.355, 6.18, 11.111], [9.465, 2.635, 5.287], [1.521, 4.853, 10.742], [4.958, 1.707, 6.038], [1.26, 6.576, 5.338], [10.224, 6.617, 5.902], [2.858, 7.705, 11.075], [2.264, 3.639, 11.538], [5.794, 2.292, 9.904], [0.848, 1.787, 18.404], [5.891, 5.716, 7.006], [1.317, 1.88, 8.305], [0.708, 3.971, 6.809], [6.573, 0.205, 9.276], [5.536, 7.433, 12.479], [0.189, 0.71, 8.464], [9.818, 6.382, 7.474], [7.386, 9.372, 9.729], [0.458, 9.828, 7.63], [9.933, 0.17, 5.339], [5.568, 4.456, 13.506], [9.016, 1.282, 6.055], [9.662, 1.208, 14.78], [6.062, 6.858, 5.832], [0.14, 0.268, 10.014], [9.345, 1.273, 7.676], [4.539, 5.926, 7.897], [3.625, 7.849, 9.668], [2.402, 7.455, 7.367], [7.313, 1.676, 9.588], [9.585, 5.311, 5.164], [0.33, 9.751, 11.291], [5.713, 6.098, 11.552], [4.741, 8.423, 7.418], [2.844, 1.603, 13.173], [2.221, 3.6, 15.776], [5.104, 2.772, 8.52], [7.947, 8.497, 11.002], [5.697, 9.625, 5.341], [1.774, 3.389, 7.874], [0.036, 5.17, 11.37], [5.662, 4.224, 6.406], [8.876, 2.47, 17.475], [3.788, 7.325, 8.174], [6.711, 8.496, 12.059], [4.138, 4.026, 23.69], [7.638, 9.279, 23.708], [5.888, 1.362, 22.594], [7.638, 0.247, 22.316], [9.66, 6.868, 20.451], [3.936, 10.044, 15.152], [5.89, 7.984, 24.078], [4.139, 2.773, 22.106], [7.642, 8.028, 22.123], [4.291, 4.754, 19.167], [0.048, 8.001, 18.225], [5.886, 5.174, 24.123], [5.885, -0.072, 24.13], [9.873, 8.052, 15.507], [6.505, 8.905, 16.842], [0.039, 1.684, 16.491], [4.514, 8.581, 16.4], [4.639, 5.417, 15.119], [1.131, -0.251, 16.859], [4.138, 0.246, 22.308], [0.314, 8.604, 20.18], [0.484, 2.872, 20.025], [4.138, 9.28, 23.705], [0.638, 0.247, 22.309], [0.638, 4.028, 23.696], [9.775, 5.963, 18.59], [4.14, 8.026, 22.122], [4.084, 8.411, 19.835], [7.637, 4.026, 23.694], [6.924, 0.716, 15.584], [2.388, -0.07, 24.126], [2.418, 1.537, 20.455], [9.125, 9.494, 20.165], [7.254, 3.592, 15.411], [2.39, 6.616, 22.603], [9.385, 2.734, 24.069], [9.386, 1.678, 20.481], [7.322, 1.91, 13.13], [5.965, 5.895, 18.52], [2.45, 0.494, 18.533], [9.391, 7.987, 24.079], [7.459, 8.343, 20.098], [9.594, 4.198, 19.506], [3.875, 1.808, 18.34], [7.639, 5.502, 22.31], [9.387, 1.365, 22.598], [5.909, 6.788, 20.454], [9.39, 6.617, 22.604], [2.39, 5.175, 24.123], [2.528, 4.021, 14.195], [1.251, 5.647, 18.272], [2.19, 4.032, 20.226], [7.092, 0.76, 18.542], [2.389, 2.735, 24.061], [0.634, 2.774, 22.112], [9.389, -0.07, 24.13], [2.388, 1.363, 22.592], [7.638, 2.774, 22.108], [7.767, 6.937, 18.629], [9.388, 5.175, 24.124], [0.64, 5.499, 22.31], [3.398, 4.415, 16.474], [0.639, 8.025, 22.122], [7.675, 2.297, 19.592], [0.638, 9.281, 23.704], [5.889, 6.617, 22.602], [5.887, 2.732, 24.063], [4.035, 2.822, 19.971], [6.963, 3.97, 18.439], [5.875, 2.086, 20.455], [4.14, 5.499, 22.305], [2.388, 7.987, 24.076], [5.798, 7.117, 14.066], [3.756, 9.537, 18.002], [9.515, 1.565, 12.837], [4.0, 7.972, 12.217], [2.626, 5.46, 19.29], [0.67, 3.584, 16.213], [-0.157, 9.051, 16.817], [2.594, 6.851, 20.379], [8.08, 6.951, 15.124], [3.556, 1.154, 14.717], [9.113, -0.211, 17.112], [3.652, 7.061, 15.543], [4.486, 7.235, 18.236], [7.977, 3.866, 16.934], [6.582, 2.146, 14.644], [8.907, 5.353, 16.791], [6.02, 5.759, 16.502], [0.428, 2.958, 13.221], [1.551, 8.693, 11.142], [2.158, 9.463, 19.934], [7.335, -0.062, 17.044], [4.864, 2.29, 14.921], [9.298, 9.215, 11.543], [5.798, 9.359, 20.077]]}, "run_times": ["melt and quench of 2 cells with the learned potential PET-MAD, 64 runs (168 atoms): 3,401 to 5,595 s each on 4 vCPUs (AMD EPYC, Intel Xeon).", "r²SCAN relaxation, 128 runs (168 atoms): 415 to 2,333 s each on 16 vCPUs (AMD EPYC, Intel Xeon).", "HSE06 single point, 4 runs (168 atoms): 967 to 1,011 s each on 16 vCPUs (AMD EPYC)."]}